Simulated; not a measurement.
{"material": "amorphous SiO₂/largely crystalline HfO₂ with an oxide layer of 50% Ho and 50% W", "family": "dipole layers between amorphous silica and largely crystalline hafnia", "design": {"dopant": "W", "codopant": "Ho", "share": 50}, "added_cations_1e14_per_cm2": {"Ho": 3.63, "W": 3.63}, "method": "Learned potentials made this structure. NEP89 quenched the two films, and PET-MAD relaxed them, and then, with every mass set to 25 u, melted the middle of the stack at 5000 K, held it at 3200 K for 4.5 ps, cooled it to 1400 K in 9 ps and then to 100 K, and relaxed it. r²SCAN in our DFT code at 500 eV (PAW, Γ point, dipole correction) then relaxed it for up to 12 steps, towards 0.12 eV/Å. Atoms tagged 0 stayed where the potentials put them, and those tagged 2 moved as one body. The undoped stacks' and crystalline oxides' values were calculated beforehand in our DFT code, with the same PAW files. A threshold shift is the vacuum step of a blank, which is the same stack with a layer of HfO₂, less this stack's. The learned potential is poor for open 4f shells, so it melted Y in place of Ho, and only the DFT relaxation tells the two apart. There Ho is trivalent, with its 4f electrons held in the core, so their levels are left out of the gap.", "check_against_measurements": "This method missed its check: for six elements, differences between mean shifts were 0.32 V off, where 0.25 was allowed and predicting no change gives 0.44. That supports a large change's direction, and not its size. The other quantities are unchecked. No measured shift was compared for Ho. No measured shift was compared for W.", "limits": "There is no silicon channel, gate metal or fixed charge, and the layer was put at the interface by hand. The potentials have no explicit long-range electrostatics. PET-MAD's energies favour large dipoles more than r²SCAN's do, so it probably exaggerates differences between layers. The slab's free faces can set its gap. The melt's height is fixed by an assumed volume for each oxide, which the added thickness mostly repeats.", "note": "This is one small glass. Its step scatters from glass to glass by 0.6 to 1.2 V, depending on the layer, so only the mean of many is a prediction. A state's shares are as our DFT code divides it among the atoms, and another division would give other shares.", "caution": "Some of these results are doubtful; see the notes after them.", "zero_of_the_shifts": "The blank only adds HfO₂ to HfO₂, which should shift nothing, yet its vacuum step lies 0.26 ± 0.05 V from that of the stack with no layer, for an unknown cause. So the zero of these shifts is unsure by about that much, and those from the blank were mostly more negative than the measured ones. This layer's mean shift is negative from the blank and positive from the stack with no layer, so the calculation doesn't show which way it moves a threshold.", "threshold_shift_of_all_cells_V": {"mean": -0.226, "standard_error": 0.082, "cells": 126, "mean_from_the_stack_with_no_layer": 0.037}, "r2SCAN": {"vacuum_step_hafnia_less_silica_eV": -0.496, "slab_gap_eV": 2.389, "highest_filled_state_shares": {"Si": 0.0, "O": 0.96, "Hf": 0.04, "Ho": 0.0, "W": 0.0}, "lowest_empty_state_shares": {"Si": 0.02, "O": 0.41, "Hf": 0.0, "Ho": 0.0, "W": 0.56}, "threshold_shift_V": -0.922, "largest_force_left_eV_per_angstrom": 0.08, "dopants": {"Ho": {"effective_coordination_number": 5.38, "oxygen_bond_angstrom": 2.254, "share_of_its_oxygens_on_Si": 0.23, "share_of_its_oxygens_on_Hf": 0.59}, "W": {"effective_coordination_number": 4.58, "oxygen_bond_angstrom": 1.841, "share_of_its_oxygens_on_Si": 0.25, "share_of_its_oxygens_on_Hf": 0.5}}, "Si_O_Si_bridges": 43, "oxygens_on_one_Si": 10, "O_O_bonds": 0}, "structure_from_the_learned_potentials": {"cell_angstrom": [10.5, 10.5, 30.0], "elements": "Si O O Si Si Si Si O O Si Si O Si O O O O O O Si O O Si O O O O Si O Si O Si O O O O O O Si O O O Si O Si O Si Si O Si O Si Si O O Si O O O O O O O Si O Si O O O O O O O O O Hf Hf Hf O O O Hf O Hf O Hf O Hf Hf Hf O O O Hf O O Hf Hf O O Hf Hf O O O Hf O O Hf O O Hf O O O O O Hf Hf O O Hf O O Hf O O Hf Hf O O O O O O O O O O O Hf O O O O O Ho O Ho Ho O O O O W W Ho O O O O O O O O W O O W O", "tags": "00011000001101010111011001100101111101110100111110001101111001001010101012121222221222212211211211212121112211121121212211221222211121121121112211111111111111111111111111", "positions_angstrom": [[0.76, 0.581, 5.922], [4.452, 4.374, 8.088], [8.65, 3.185, 6.811], [4.996, 2.696, 14.17], [10.197, 4.985, 10.401], [4.683, 7.5, 6.621], [5.706, 1.906, 6.014], [0.191, 9.733, 6.628], [2.17, 0.05, 5.269], [8.631, 1.666, 6.222], [6.199, 6.782, 10.582], [4.631, 6.886, 10.249], [9.533, 9.768, 7.771], [2.438, 4.098, 13.243], [4.379, 6.017, 6.008], [0.966, 4.136, 10.939], [1.183, 1.844, 6.847], [2.805, 0.205, 11.821], [9.138, 4.752, 11.6], [9.194, 10.375, 10.586], [5.341, 3.475, 5.75], [5.49, 9.834, 9.166], [6.585, 5.181, 13.215], [3.704, 10.429, 7.524], [3.813, 7.754, 7.977], [5.462, 10.488, 11.712], [0.033, 6.627, 10.469], [9.352, 4.511, 7.415], [2.787, 3.875, 6.111], [2.315, 4.588, 11.758], [4.206, 8.718, 5.631], [9.215, 4.22, 13.118], [10.074, 9.897, 9.326], [3.644, 7.002, 13.694], [7.665, 3.974, 13.436], [7.659, 10.461, 10.188], [7.197, 1.58, 5.472], [6.617, 8.251, 11.191], [3.212, 4.348, 9.157], [6.367, 5.577, 11.634], [8.646, 0.603, 7.464], [3.523, 4.103, 10.726], [1.56, 3.396, 7.058], [2.054, 3.38, 8.604], [3.331, 7.177, 9.349], [2.226, 6.214, 11.773], [1.34, 7.381, 11.137], [4.209, 1.008, 11.55], [2.242, 8.157, 10.024], [7.62, 7.162, 7.77], [9.89, 1.242, 5.229], [4.726, 0.668, 8.554], [6.286, 9.716, 10.568], [4.453, 2.079, 12.737], [8.622, 8.436, 7.767], [2.017, 9.796, 12.898], [7.126, 6.672, 9.25], [4.194, 1.42, 9.936], [5.293, 4.331, 13.811], [9.582, 4.357, 9.011], [0.354, 4.46, 6.779], [0.831, 0.281, 13.55], [4.675, 0.869, 5.294], [4.265, 4.461, 6.463], [2.925, 9.497, 14.177], [3.661, 10.243, 5.899], [2.525, 5.816, 9.035], [8.454, 5.859, 7.186], [1.187, 8.546, 12.284], [5.608, 1.663, 7.631], [9.65, 1.354, 11.166], [6.298, 7.531, 6.883], [0.295, 7.47, 18.294], [6.5, 1.599, 24.769], [0.704, 0.08, 19.329], [5.061, 1.598, 23.243], [3.007, 3.85, 20.621], [10.317, 5.093, 23.239], [6.174, 10.347, 22.956], [8.944, 5.092, 24.707], [3.648, 6.853, 22.764], [10.312, 1.597, 23.24], [7.519, 9.501, 20.83], [5.059, 8.599, 23.249], [3.646, 10.351, 22.761], [7.647, 10.346, 24.341], [8.906, 3.338, 22.756], [3.524, 6.984, 20.575], [7.65, 6.846, 24.342], [7.65, 3.343, 24.339], [9.176, 1.597, 16.562], [3.604, 7.271, 18.572], [3.688, 8.603, 24.721], [7.346, 0.959, 16.193], [2.314, 8.633, 20.436], [8.9, 6.848, 22.757], [9.382, 10.41, 20.585], [5.306, 7.637, 17.618], [1.248, 8.598, 24.768], [9.998, 5.023, 21.02], [2.397, 6.848, 24.346], [9.086, 3.195, 20.551], [6.183, 3.346, 22.948], [10.203, 1.616, 21.242], [8.716, 10.252, 18.618], [3.008, 0.208, 20.695], [0.933, 3.345, 22.948], [6.505, 5.094, 24.769], [8.98, 8.491, 17.553], [7.627, 9.505, 16.181], [8.594, 7.158, 19.432], [2.399, 3.346, 24.342], [7.702, 4.31, 19.557], [4.504, 5.155, 21.141], [0.926, 6.848, 22.955], [1.937, 5.667, 20.39], [0.924, 10.349, 22.955], [0.058, 6.825, 20.205], [2.395, 10.349, 24.345], [8.94, 8.598, 24.712], [10.195, 8.58, 21.125], [6.38, 0.395, 19.671], [3.69, 1.598, 24.717], [3.655, 3.344, 22.76], [6.878, 7.711, 20.46], [6.175, 6.849, 22.958], [1.253, 5.095, 24.768], [10.311, 8.598, 23.241], [5.066, 5.095, 23.244], [7.112, 6.497, 13.936], [10.046, 2.497, 18.863], [5.032, 8.312, 21.138], [8.896, 10.348, 22.754], [6.228, 8.948, 18.831], [2.307, 1.981, 20.859], [6.5, 8.597, 24.771], [3.499, 0.111, 18.767], [4.826, 6.745, 15.832], [1.247, 1.601, 24.77], [0.125, 9.796, 16.969], [10.319, 5.919, 15.935], [9.154, 5.102, 17.354], [3.693, 5.097, 24.713], [8.94, 1.592, 24.714], [9.281, 9.67, 12.076], [1.587, 1.606, 17.126], [3.858, 1.931, 17.486], [6.428, 4.352, 17.079], [3.327, 5.092, 14.936], [2.072, 8.945, 18.104], [9.99, 5.143, 14.156], [5.754, 8.956, 14.161], [1.706, 5.878, 16.075], [3.626, 3.471, 18.85], [9.738, 0.922, 13.013], [7.441, 5.324, 18.063], [7.938, 8.422, 14.239], [9.542, 7.702, 15.635], [6.035, 6.329, 19.118], [4.944, 1.039, 20.898], [3.976, 8.987, 16.53], [8.448, 0.432, 14.107], [7.807, 1.567, 20.383], [9.876, 2.705, 13.319], [3.918, 2.881, 15.38], [4.266, 8.257, 14.776], [7.343, 7.061, 17.126], [6.2, 1.817, 14.796], [0.042, 1.064, 17.783], [6.106, 1.199, 17.762]]}, "structure_after_r2SCAN": {"cell_angstrom": [10.5, 10.5, 30.0], "elements": "Si O O Si Si Si Si O O Si Si O Si O O O O O O Si O O Si O O O O Si O Si O Si O O O O O O Si O O O Si O Si O Si Si O Si O Si Si O O Si O O O O O O O Si O Si O O O O O O O O O Hf Hf Hf O O O Hf O Hf O Hf O Hf Hf Hf O O O Hf O O Hf Hf O O Hf Hf O O O Hf O O Hf O O Hf O O O O O Hf Hf O O Hf O O Hf O O Hf Hf O O O O O O O O O O O Hf O O O O O Ho O Ho Ho O O O O W W Ho O O O O O O O O W O O W O", "tags": "00011000001101010111011001100101111101110100111110001101111001001010101012121222221222212211211211212121112211121121212211221222211121121121112211111111111111111111111111", "positions_angstrom": [[0.76, 0.581, 5.922], [4.452, 4.374, 8.088], [8.65, 3.185, 6.811], [4.935, 2.826, 14.039], [10.177, 5.029, 10.384], [4.683, 7.5, 6.621], [5.706, 1.906, 6.014], [0.191, 9.733, 6.628], [2.17, 0.05, 5.269], [8.631, 1.666, 6.222], [6.197, 6.834, 10.572], [4.62, 6.939, 10.267], [9.533, 9.768, 7.771], [2.408, 4.219, 13.22], [4.379, 6.017, 6.008], [0.953, 4.184, 10.9], [1.183, 1.844, 6.847], [2.692, 0.312, 11.702], [9.165, 4.874, 11.63], [9.144, 10.427, 10.588], [5.341, 3.475, 5.75], [5.487, 9.84, 9.149], [6.615, 5.292, 13.172], [3.704, 10.429, 7.524], [3.813, 7.754, 7.977], [5.358, 10.514, 11.67], [-0.012, 6.673, 10.341], [9.352, 4.511, 7.415], [2.787, 3.875, 6.111], [2.278, 4.671, 11.73], [4.206, 8.718, 5.631], [9.273, 4.4, 13.174], [10.026, 9.906, 9.339], [3.81, 7.014, 13.422], [7.725, 4.141, 13.505], [7.605, 10.58, 10.203], [7.197, 1.58, 5.472], [6.632, 8.31, 11.164], [3.205, 4.362, 9.151], [6.416, 5.604, 11.57], [8.646, 0.603, 7.464], [3.504, 4.17, 10.725], [1.56, 3.396, 7.058], [2.054, 3.38, 8.604], [3.326, 7.19, 9.348], [2.131, 6.296, 11.718], [1.263, 7.447, 11.035], [4.131, 1.064, 11.49], [2.22, 8.192, 9.95], [7.62, 7.162, 7.77], [9.89, 1.242, 5.229], [4.726, 0.668, 8.554], [6.258, 9.775, 10.566], [4.377, 2.167, 12.637], [8.622, 8.436, 7.767], [1.892, 9.878, 12.748], [7.112, 6.7, 9.237], [4.17, 1.463, 9.88], [5.293, 4.435, 13.685], [9.582, 4.357, 9.011], [0.354, 4.46, 6.779], [0.764, 0.348, 13.497], [4.675, 0.869, 5.294], [4.265, 4.461, 6.463], [2.838, 9.468, 13.95], [3.661, 10.243, 5.899], [2.529, 5.83, 9.006], [8.454, 5.859, 7.186], [1.05, 8.648, 12.12], [5.608, 1.663, 7.631], [9.662, 1.414, 11.108], [6.298, 7.531, 6.883], [0.224, 7.61, 17.888], [6.231, 1.958, 24.414], [0.624, 0.401, 19.12], [4.793, 1.957, 22.889], [2.897, 4.148, 20.23], [10.049, 5.452, 22.884], [5.906, 10.706, 22.602], [8.676, 5.451, 24.353], [3.38, 7.212, 22.409], [10.043, 1.956, 22.886], [7.336, 9.802, 20.551], [4.791, 8.958, 22.894], [3.378, 10.71, 22.406], [7.379, 10.705, 23.987], [8.638, 3.697, 22.401], [3.397, 7.263, 20.243], [7.381, 7.205, 23.987], [7.382, 3.702, 23.985], [9.142, 1.82, 16.251], [3.56, 7.534, 18.273], [3.42, 8.962, 24.366], [7.278, 1.166, 16.07], [1.945, 8.694, 20.009], [8.632, 7.207, 22.402], [9.171, 10.752, 20.267], [5.273, 7.932, 17.367], [0.979, 8.957, 24.414], [9.831, 5.4, 20.674], [2.129, 7.207, 23.991], [8.908, 3.538, 20.212], [5.914, 3.705, 22.593], [9.987, 1.958, 20.906], [8.647, 10.593, 18.279], [2.616, 0.528, 20.348], [0.665, 3.704, 22.594], [6.237, 5.453, 24.414], [8.878, 8.784, 17.295], [7.55, 9.727, 15.931], [8.527, 7.565, 19.118], [2.13, 3.704, 23.988], [7.514, 4.61, 19.261], [4.37, 5.48, 20.794], [0.658, 7.206, 22.601], [1.822, 5.903, 20.022], [0.656, 10.708, 22.6], [0.044, 7.195, 19.903], [2.126, 10.708, 23.99], [8.672, 8.957, 24.357], [9.978, 8.94, 20.802], [6.12, 0.672, 19.497], [3.422, 1.957, 24.363], [3.387, 3.703, 22.405], [6.8, 7.976, 20.204], [5.906, 7.208, 22.603], [0.985, 5.454, 24.414], [10.043, 8.957, 22.886], [4.798, 5.454, 22.89], [7.098, 6.663, 13.809], [9.906, 2.78, 18.552], [4.858, 8.652, 20.763], [8.628, 10.707, 22.4], [6.17, 9.253, 18.536], [2.079, 2.341, 20.461], [6.232, 8.956, 24.417], [3.312, 0.285, 18.508], [4.8, 6.894, 15.65], [0.979, 1.96, 24.415], [0.095, 10.042, 16.757], [10.434, 6.323, 15.885], [9.137, 5.365, 17.137], [3.425, 5.456, 24.359], [8.672, 1.952, 24.36], [9.194, 9.749, 12.074], [1.511, 1.901, 16.881], [3.762, 2.126, 17.278], [6.451, 4.605, 16.703], [3.36, 5.25, 14.836], [2.022, 9.104, 17.723], [10.061, 5.343, 14.174], [5.733, 9.087, 13.962], [1.839, 6.394, 15.788], [3.539, 3.8, 18.458], [9.713, 1.105, 12.958], [7.404, 5.598, 17.725], [7.91, 8.604, 14.008], [9.503, 7.976, 15.394], [6.01, 6.622, 18.832], [4.63, 1.431, 20.574], [3.935, 9.171, 16.242], [8.331, 0.679, 13.93], [7.596, 1.875, 20.057], [9.937, 2.87, 13.281], [3.867, 3.045, 15.244], [4.254, 8.331, 14.52], [7.288, 7.318, 16.82], [6.126, 1.939, 14.651], [-0.033, 1.339, 17.522], [5.95, 1.426, 17.569]]}, "notes_on_the_results": {"known_limit": "Where our DFT code holds a lanthanide's 4f shell in the core, it uses pslibrary's PAW files with an added f projector. That projector was set by agreement with VASP, so a repeat in VASP isn't wholly independent. "}, "run_times": ["melt and quench of 2 cells with the learned potential PET-MAD, 64 runs (170 atoms): 2,266 to 6,085 s each on 4 vCPUs (AMD EPYC, Intel Xeon).", "r²SCAN relaxation in our DFT code, 127 runs (170 atoms): 151 to 2,371 s each on 16 vCPUs (AMD EPYC, Intel Xeon).", "HSE06 single point in our DFT code, 4 runs (170 atoms): 523 to 592 s each on 16 vCPUs (AMD EPYC)."]}